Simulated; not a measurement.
{"formula": "KLiThS3", "space_group": "Cmcm", "property": "band gap", "method": {"name": "HSE06, without phonons or spin–orbit coupling, but for the values that name the coupling", "program": "dft", "known_error": "In our tests on 150 semiconductors to which it gave 1 to 4 eV, HSE06 missed the measured gap by 0.3 eV on average, and was up to about 1 eV too narrow in ionic ones."}, "notes": ["The change that spin–orbit coupling makes to the gap is from HSE06 made self-consistent with it.", "Coordinates of k are in the reciprocal axes of the conventional cell."], "structure": {"cell": {"a": 4.178, "b": 13.432, "c": 10.776}, "sites": [["K", "4c", 0, 0.2586, 0.25], ["Li", "4c", 0, 0.5362, 0.25], ["Th", "4a", 0, 0, 0], ["S", "4c", 0, 0.9413, 0.25], ["S", "8f", 0, 0.3721, 0.5608]], "relaxed_in": "r²SCAN+rVV10", "starting_structure": "a calculated one from the Open Quantum Materials Database"}, "values": {"band_gap_eV": 3.72, "gap_type": "direct", "valence_top_at": "zone-boundary point k = (0, 1, 0)", "conduction_bottom_at": "zone-boundary point k = (0, 1, 0)", "least_direct_gap_eV": 3.72, "band_gap_with_spin_orbit_eV": 3.7, "gap_type_with_spin_orbit": "indirect, but nearly direct", "least_direct_gap_with_spin_orbit_eV": 3.72}, "ground_state": {"method": "r²SCAN+rVV10", "program": "dft", "energy_above_hull_meV_per_atom": 16, "band_gap_eV": 3.21, "band_gap_with_spin_orbit_eV": 3.17, "magnetic_order": "none"}, "run_times": {"this_property": ["HSE06 single point with band energies, 2 runs (12 atoms): 8 s (12 k-points, bands at 1 k-point) and 10 s (24 k-points, bands at 7 k-points) on 16 vCPUs.", "HSE06+SOC single point with band energies (12 atoms, 12 k-points, bands at 1 k-point): 62 s on 16 vCPUs (Intel Xeon).", "Together these used 21 vCPU-minutes."]}}